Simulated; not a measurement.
{"formula": "Y4ScRu5", "space_group": "P4/mmm", "property": "Bader charges", "method": {"name": "r²SCAN, with Bader's analysis of the density", "program": "our DFT code", "known_error": "In our tests on over 100 crystals, our DFT code's and VASP's mean charges of an element differed by 0.01 e in the median, and by about 0.3 e at most, in perchlorates, where our DFT code's match a calculation with all the electrons."}, "notes": ["A Bader charge is not an oxidation state: in a salt it's usually smaller, and in an alloy it also counts how the atoms share the space.", "Our own script averages the atoms' charges, and gives any maximum of the density on a bond between two like atoms of a non-metal or metalloid to those atoms.", "Electrons between the atoms, as in an electride, count as an atom's unless the density has a maximum there."], "structure": {"cell": {"a": 3.35, "c": 16.801}, "sites": [["Y", "2g", 0, 0, 0.1944], ["Y", "2g", 0, 0, 0.3981], ["Sc", "1a", 0, 0, 0], ["Ru", "1d", 0.5, 0.5, 0.5], ["Ru", "2h", 0.5, 0.5, 0.091], ["Ru", "2h", 0.5, 0.5, 0.2961]], "relaxed_in": "r²SCAN", "starting_structure": "a calculated one from the Alexandria database"}, "values": {"mean_charges_e": {"Y": 1.49, "Sc": 1.51, "Ru": -1.49}, "mean_basin_volumes_Å3": {"Y": 14.2, "Sc": 10.5, "Ru": 24.3}}, "ground_state": {"method": "r²SCAN", "program": "our DFT code", "energy_above_hull_meV_per_atom": 46, "magnetic_order": "none"}, "run_times": {"this_property": ["Our DFT code, r²SCAN single point with Bader charges (10 atoms, 484 k-points): 32 s on 4 vCPUs (AMD EPYC)."]}}